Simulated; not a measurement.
{"formula": "PdTi4S8", "space_group": "C2/m", "property": "plasma frequency and Fermi velocity", "method": {"name": "r²SCAN", "program": "The DFT code and BoltzTraP2 26.3.1", "known_error": "In our tests on 28 metals, its plasma frequencies missed the measured ones by 13% in the median and were mostly too high, most of all in the magnets Fe and FeSn, at 1.7 and 2.6 times the measured."}, "notes": ["BoltzTraP2 interpolated the bands from 632 irreducible k-points. The sums over the Fermi surface are at 300 K, without spin–orbit coupling. The plasma frequency is Drude's, unscreened. All electrons are taken to have one mean free path λ, which isn't calculated. Correlations that make electrons heavier are left out."], "structure": {"cell": {"a": 11.853, "b": 6.877, "c": 8.294, "beta": 134.64}, "sites": [["Pd", "2a", 0, 0, 0], ["Ti", "4h", 0, 0.2556, 0.5], ["Ti", "4i", 0.2576, 0, 0.5141], ["S", "4i", 0.0318, 0, 0.7334], ["S", "4i", 0.4628, 0, 0.2572], ["S", "8j", 0.215, 0.2494, 0.2591]], "relaxed_in": "r²SCAN", "starting_structure": "a calculated one, made by putting other elements into a structure from the Materials Project or the Crystallography Open Database and relaxing it with the learned potential PET-OMat"}, "values": {"plasma_frequency_eV": 1.67, "rms_fermi_velocity_1e5_m_per_s": 3.16, "resistivity_times_mean_free_path_1e-16_ohm_m2": 59.5, "lowest_plasma_frequency_eV": 1.27, "highest_plasma_frequency_eV": 2.07, "resistivity_times_mean_free_path_along_best_axis_1e-16_ohm_m2": 40.2, "resistivity_times_mean_free_path_along_worst_axis_1e-16_ohm_m2": 94.9}, "ground_state": {"method": "r²SCAN", "program": "dft", "energy_above_hull_meV_per_atom": 0, "magnetic_order": "none"}, "notes_on_the_results": {"notes": ["The plasma frequency is 2.07 eV at 6° from c, 1.56 at 6° from the normal to the bc plane and 1.27 along b, with a root mean square of 1.67. On their own k-mesh, these sums have 0.20 states per eV and atom at the Fermi level.", "The resistivity times λ is 40.2 × 10⁻¹⁶ Ω m² at 11° from c, 66.6 at 11° from the normal to the bc plane and 94.9 along b, with a harmonic mean of 59.5."]}, "run_times": {"this_property": ["r²SCAN single point with band energies, 5 runs (13 atoms, 192 k-points): from 14 s (bands at 100 k-points) to 51 s (bands at 632 k-points) on 16 vCPUs (AMD EPYC), summing to 2.2 min.", "BoltzTraP2, band interpolation and Boltzmann transport, 3 runs (13 atoms, 6 bands): from 3 s (100 irreducible k-points) to 5 s (632 irreducible k-points) on 4 vCPUs (AMD EPYC), summing to 12 s.", "Together these used 35 vCPU-minutes."]}}